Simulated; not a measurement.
{"material": "A free film of monoclinic (P2₁/c) ZrO2 with (110) faces, 8 layers of cations thick, at its crystal's own lattice, with 3 × (NH3 taken up) on each face of the cell", "series": ["A free film of monoclinic (P2₁/c) ZrO2 with (110) faces, 8 layers of cations thick, at its crystal's own lattice, with both faces ended alike. What changes is the ending.", "A free film of a compound in the phase monoclinic (P2₁/c) with (110) faces, 8 layers of cations thick, at its crystal's own lattice, with 3 × (NH3 taken up) on each face of the cell. What changes is the compound.", "A free film of ZrO2 with faces that come from the fluorite cube's {110}, 8 layers of cations thick, at its crystal's own lattice, with 3 × (NH3 taken up) on each face of the cell. What changes is the phase and its face.", "A free film of monoclinic (P2₁/c) ZrO2 with (110) faces, 8 layers of cations thick, at its crystal's own lattice, with n × (NH3 taken up) on each face of the cell. What changes is the number n."], "method": "Plane-wave PAW DFT in VASP 6.6.1, with static nuclei and a 600 eV cutoff, on a neutral periodic film of Zr16O32H18N6 with 14 Å of vacuum and a dipole correction. It was cut from the crystal's r²SCAN+rVV10 structure (indexed on a cell of 5.130, 5.234 and 5.291 Å at 90.0°, 99.1° and 90.0°), with a face of 5.291 × 7.328 Å at 96.4°. Energies are on a 2×1 k-mesh that is shifted off Γ. Levels are on a 2×2 one with Γ, which can miss a band's edge, and so are HSE06's energies, as differences from r²SCAN+rVV10's. One-shot HSE06 is HSE06's energy and levels on r²SCAN+rVV10's orbitals, without self-consistency. There is no vibrational energy, substrate or electrode. The learned potential PET-MAD, with an electrostatic term of ours, relaxed 820 arrangements of a face on 1 cut of the crystal, with the inside held, and then 48 whole films. With its steps, r²SCAN+rVV10 relaxed 3 structures, and this is the lowest that keeps the phase. The others ended +0.04 and +0.12 eV from it. No larger cell was searched, and no other phase unless the film fell into it. Every atom was free, with no symmetry. The other functionals' values are single points on that structure and on its crystal's. By our own marks, a film keeps its phase if at most a twentieth of its middle layers' bonds break, as few are new, and as vectors they lie within 0.42 Å of the crystal's on average. A bond that moves by over 1.2 Å counts as broken.", "known_errors": ["r²SCAN+rVV10's adsorption energies of water, with no vibrations, against 10 heats measured on oxides' powders: 39% off on average (our mark is 25%), and 10 are too large in size; the changes between them are 59% off (mark 50%), and 26 of 33 go the right way. This missed our marks.", "r²SCAN+rVV10's adsorption energies of water and ammonia, with no vibrations, against 6 from thermal desorption off single faces of TiO2 and MgO: 24% off on average (our mark is 25%), and 5 are too large in size; the changes between them are 40% off (mark 50%), and 6 of 6 go the right way. This met our marks.", "r²SCAN+rVV10's surface energies with water, against 7 measured on powders: 62% off on average (our mark is 25%), and 0 are too large in size; the changes between them are 92% off (mark 50%), and 13 of 17 go the right way. This missed our marks.", "The crystals' ionisation energies in HSE06, one-shot or self-consistent, against 9 from photoemission on oxides and GaN: 7% off on average (our mark is 10%), and 3 are too large in size; the changes between them are 71% off (mark 50%), and 24 of 27 go the right way. This missed our marks.", "A search with twice the effort, from another seed, found a lower form, by over 0.02 J/m², in 3 of 34 films with an ending or moved ions that keep their phase. The largest gain was 0.09 J/m², or 8% of their mean surface energy.", "The records give the forms so found, but a film with no such start may have missed as much.", "With hydrogen on the faces, the levels depend on which of several nearly tied arrangements is lowest. In 33 of our first 94 watered films with several forms, those within 0.1 eV of each other differed by over 0.5 eV in the vacuum's step, and by up to 1.9 eV, or 30% of an ionisation energy.", "In PBEsol, Quantum ESPRESSO's energies for each area differ from VASP's by 1.1% on average, in 82 of our bare films.", "On average over the 319 of our bare ZrO2 films that had both, one-shot HSE06 differs from self-consistent HSE06 by 0.2% in the energy for each area, +0.05 eV (+0.6%) in the ionisation energy and +0.12 eV (+2.4%) in the gap."], "doubts": ["Some of these results are doubtful; see the notes after them."], "thickness_at_the_crystal's_density_nm": 1.46, "r²SCAN+rVV10_phase": "Of the 78 bonds that its middle has as cut, it has broken 0, and it has made 0 new. As vectors they lie 0.04 Å from the crystal's. The coordination there is 6.7. So it keeps its phase.", "energies": {"about": "The film's energy over that of its crystal and the gases, for the area of its two faces, so it's their mean. The cell takes up 6 NH3, as free molecules at 0 K.", "surface_energy_J_per_m2": {"r²SCAN+rVV10": 0.338, "r²SCAN": 0.308, "PBEsol": 0.212, "LDA": 0.024, "one-shot HSE06": 0.341, "spread_as_percent_of_the_main_value": 94}, "the_compound's_usual_phase": "monoclinic (P2₁/c)", "the_film's_energy_over_that_phase's_crystal_and_the_gases_meV_per_cation": {"r²SCAN+rVV10": 101.5, "r²SCAN": 92.8, "PBEsol": 63.9, "LDA": 7.3, "one-shot HSE06": 102.6}, "coverage": "7.78 × (NH3 taken up) per nm²", "energy_of_the_change_from_the_bare_film_eV": {"for": "each (NH3 taken up)", "r²SCAN+rVV10": -1.102, "r²SCAN": -0.949, "PBEsol": -0.93, "LDA": -1.234, "one-shot HSE06": -0.827, "methods_agree_on_the_sign": "yes"}}, "r²SCAN+rVV10_stress": {"about": "The film's stress beyond its crystal's, as the mean of its two faces. It's positive where a face would shrink, and x is along the cell's first axis.", "surface_stress_N_per_m": {"xx": -0.47, "yy": 0.54, "xy": -0.18}}, "levels_eV": {"the_top's_vacuum_over_the_bottom's": {"r²SCAN+rVV10": 0.0, "r²SCAN": 0.0, "PBEsol": 0.0, "LDA": 0.0}, "about_the_edges": "Against the vacuum beside each face. The film's own edges are its last filled and first empty levels, wherever in the film they lie. The crystal's edges are those of the bulk, placed by the mean potential at the middle layers' cations, so they leave out surface states and confinement.", "the_film's_own_edges": {"r²SCAN+rVV10": {"top": {"ionisation_energy": 5.42, "electron_affinity": 1.33}, "bottom": {"ionisation_energy": 5.42, "electron_affinity": 1.32}, "gap": 4.09}, "one-shot HSE06": {"top": {"ionisation_energy": 6.12, "electron_affinity": 0.89}, "bottom": {"ionisation_energy": 6.12, "electron_affinity": 0.89}, "gap": 5.23}}, "the_crystal's_edges": {"r²SCAN+rVV10": {"top": {"ionisation_energy": 5.55, "electron_affinity": 1.41}, "bottom": {"ionisation_energy": 5.55, "electron_affinity": 1.4}, "gap": 4.15}, "one-shot HSE06": {"top": {"ionisation_energy": 6.28, "electron_affinity": 0.97}, "bottom": {"ionisation_energy": 6.28, "electron_affinity": 0.97}, "gap": 5.31}}, "change_in_the_crystal's_ionisation_energy_from_the_bare_film_as_the_faces'_mean": {"r²SCAN+rVV10": -0.53, "one-shot HSE06": -0.53, "methods_agree_on_the_sign": "yes"}}, "r²SCAN+rVV10_structure": {"about": "Coordinations are Hoppe's effective ones, with their weighted bond lengths. An anion's charge is Bader's, with its hydrogens'. A face's anions are those down to 1.2 Å under its outer layer of cations.", "space_group_within_0.05_A": "P-1", "its_cut_leaves_two_like_faces": true, "the_crystal": {"coordination": 6.7, "bond_A": 2.143, "bader_charge_e": 2.67, "anions": ["4 O on 3 cations at 2.10 Å, -1.31 e", "4 O on 4 cations at 2.21 Å, -1.36 e"]}, "layers_of_cations_from_the_top": {"coordination": [6.3, 6.8, 6.7, 6.7, 6.7, 6.7, 6.8, 6.3], "bond_A": [2.134, 2.158, 2.141, 2.144, 2.144, 2.141, 2.158, 2.134], "bader_charge_e": [2.63, 2.66, 2.67, 2.67, 2.67, 2.67, 2.66, 2.63]}, "spacings_between_them_A": [1.447, 2.158, 1.499, 2.136, 1.499, 2.158, 1.447], "their_changes_from_the_crystal's_percent": [-4.8, 1.8, -1.4, 0.8, -1.4, 1.8, -4.8], "each_face's_anions_and_any_foreign_ones_inside": {"top": ["1 NH2 on 2 cations at 2.29 Å, -0.62 e", "1 NH3 on 0 cations, +0.01 e", "1 NH3 on 1 cation at 2.36 Å, +0.05 e", "4 O on 3 cations at 2.12 Å, -1.32 e", "1 OH on 1 cation at 2.06 Å, -0.72 e"], "bottom": ["1 NH2 on 2 cations at 2.29 Å, -0.63 e", "1 NH3 on 0 cations, +0.01 e", "1 NH3 on 1 cation at 2.36 Å, +0.05 e", "4 O on 3 cations at 2.12 Å, -1.32 e", "1 OH on 1 cation at 2.06 Å, -0.72 e"]}, "cell_A": [[5.291, 0.0, 0.0], [-0.814, 7.283, 0.0], [0.0, 0.0, 33.8]], "fractional_positions": {"H": "0.5372 0.4929 0.7932; 0.7725 0.4219 0.7679; 0.2517 0.7775 0.7635; 0.2368 0.2825 0.7608; 0.9405 0.7329 0.7594; 0.0884 0.9459 0.7504; 0.5518 0.5151 0.7441; 0.5572 0.0115 0.7139; 0.6412 0.8049 0.7135; 0.4112 0.9963 0.2865; 0.4951 0.7897 0.2861; 0.4995 0.2857 0.2559; 0.9621 0.8550 0.2496; 0.1111 0.0677 0.2406; 0.8123 0.5185 0.2394; 0.7997 0.0241 0.2366; 0.2787 0.3784 0.2320; 0.5145 0.3077 0.2068", "N": "0.6553 0.5228 0.7698; 0.0990 0.8072 0.7475; 0.5514 0.8955 0.6973; 0.5009 0.9057 0.3028; 0.9525 0.9939 0.2525; 0.3962 0.2778 0.2301", "O": "0.1131 0.2167 0.7437; 0.3735 0.5146 0.6931; 0.8910 0.5261 0.6902; 0.0667 0.0081 0.6713; 0.7277 0.2321 0.6557; 0.2580 0.3327 0.6314; 0.4105 0.7382 0.6290; 0.9051 0.7257 0.6289; 0.4816 0.0327 0.5871; 0.9808 0.0426 0.5858; 0.6302 0.4271 0.5835; 0.1463 0.5264 0.5626; 0.8288 0.7593 0.5449; 0.3426 0.8570 0.5248; 0.9915 0.2416 0.5223; 0.4936 0.2503 0.5200; 0.5593 0.5507 0.4800; 0.0613 0.5593 0.4778; 0.7101 0.9440 0.4752; 0.2239 0.0417 0.4552; 0.9062 0.2746 0.4375; 0.4223 0.3741 0.4165; 0.0720 0.7584 0.4143; 0.5711 0.7683 0.4129; 0.1474 0.0754 0.3711; 0.6419 0.0628 0.3711; 0.7946 0.4682 0.3686; 0.3249 0.5690 0.3443; 0.9855 0.7929 0.3287; 0.1611 0.2750 0.3098; 0.6786 0.2864 0.3069; 0.9365 0.5845 0.2564", "Zr": "0.0821 0.2905 0.6853; 0.1655 0.7448 0.6800; 0.6162 0.4942 0.6440; 0.7171 0.9685 0.6356; 0.1763 0.7975 0.5790; 0.2645 0.2711 0.5729; 0.7114 0.0134 0.5341; 0.7951 0.4864 0.5292; 0.2578 0.3145 0.4709; 0.3415 0.7877 0.4660; 0.7883 0.5300 0.4271; 0.8761 0.0036 0.4210; 0.3354 0.8325 0.3644; 0.4361 0.3069 0.3560; 0.8870 0.0562 0.3201; 0.9698 0.5105 0.3148"}}, "notes_on_the_results": {"doubts": ["Some of its molecules are on no cation, and can turn at little cost, so its levels and the vacuum's step are those of just one of many nearly tied arrangements."]}, "run_times": ["a crystal's r²SCAN+rVV10 relaxation in VASP, with steps from PET-MAD (12 atoms): 274 s on 16 vCPUs (AMD EPYC).", "a search of the faces with the learned potential PET-MAD, 5 runs (48 to 72 atoms): 105 to 948 s each on 16 vCPUs (AMD EPYC, Intel Xeon).", "a film's r²SCAN+rVV10 relaxation in VASP, with steps from PET-MAD, 4 runs (48 to 72 atoms): 593 to 759 s each on 16 vCPUs (AMD EPYC, Intel Xeon).", "relaxations with the learned potential PET-MAD, 2 runs (48 to 72 atoms): 30 to 53 s each on 8 vCPUs (AMD EPYC).", "a film's single points in VASP, in r²SCAN+rVV10, r²SCAN, PBEsol and the LDA, with Bader's charges by critic2, 2 runs (48 to 72 atoms): 1,178 to 1,426 s each on 16 vCPUs (AMD EPYC, Intel Xeon).", "a film's one-shot HSE06 single point in VASP, after one in r²SCAN+rVV10, 2 runs (48 to 72 atoms): 578 to 1,410 s each on 16 vCPUs (Intel Xeon).", "a crystal's single points in VASP, in r²SCAN+rVV10, r²SCAN, PBEsol and the LDA, with Bader's charges by critic2 (12 atoms): 163 s on 8 vCPUs (Intel Xeon).", "a crystal's one-shot HSE06 single point in VASP, after one in r²SCAN+rVV10, 2 runs (12 atoms): 160 to 197 s each on 8 vCPUs (AMD EPYC, Intel Xeon).", "a crystal's single points in VASP, in r²SCAN+rVV10, r²SCAN, PBEsol and the LDA, with Bader's charges by critic2 (12 atoms): 179 s on 16 vCPUs (AMD EPYC).", "a film's HSE06 single point in VASP, after one in r²SCAN+rVV10 (48 atoms): 4,874 s on 32 vCPUs (AMD EPYC).", "a crystal's HSE06 single point in VASP, after one in r²SCAN+rVV10 (12 atoms): 1,028 s on 32 vCPUs (AMD EPYC).", "a molecule's r²SCAN+rVV10 relaxation in VASP, and its single points in the other functionals (4 atoms): 344 s on 16 vCPUs (Intel Xeon)."]}